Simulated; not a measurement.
{"formula": "Ag2AuSb", "space_group": "P4/mmm", "property": "band gap", "method": {"name": "HSE06, without phonons or spin–orbit coupling, but for the values that name the coupling", "program": "dft", "known_error": "In our tests HSE06 closed several narrow gaps, of up to 0.3 eV, and an optical one of 0.75 eV. A zero can also be false where the real crystal has a lower symmetry."}, "structure": {"cell": {"a": 4.209, "c": 4.361}, "sites": [["Ag", "2e", 0, 0.5, 0.5], ["Au", "1a", 0, 0, 0], ["Sb", "1c", 0.5, 0.5, 0]], "relaxed_in": "r²SCAN", "starting_structure": "a calculated one from the Alexandria database"}, "values": {"band_gap_eV": 0.0, "band_gap_with_spin_orbit_eV": 0.0}, "ground_state": {"method": "r²SCAN", "program": "dft", "energy_above_hull_meV_per_atom": 94, "band_gap_eV": 0.0, "band_gap_with_spin_orbit_eV": 0.0, "magnetic_order": "none"}, "notes_on_the_results": {"notes": ["When HSE06 is made self-consistent with spin–orbit coupling, there is still no gap."]}, "run_times": {"this_property": ["HSE06 single point with band energies (4 atoms, 216 k-points, bands at 9 k-points): 12 s on 16 vCPUs (AMD EPYC).", "r²SCAN+SOC single point with band energies (4 atoms, 320 k-points, with a search for the band edges over many further k-points): 9 s on 16 vCPUs (AMD EPYC).", "HSE06+SOC single point with band energies (4 atoms, 216 k-points, bands at 4 k-points): 83 s on 16 vCPUs (AMD EPYC).", "Together these used 28 vCPU-minutes."]}}